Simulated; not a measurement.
{"formula": "TiMnPtGa", "space_group": "F-43m", "property": "Bader charges", "method": {"name": "r²SCAN, with Bader's analysis of the density", "program": "our DFT code", "known_error": "In our tests on over 100 crystals, our DFT code's and VASP's mean charges of an element differed by 0.01 e in the median, and by about 0.3 e at most, in perchlorates, where our DFT code's match a calculation with all the electrons."}, "notes": ["A Bader charge is not an oxidation state: in a salt it's usually smaller, and in an alloy it also counts how the atoms share the space.", "Our own script averages the atoms' charges, and gives any maximum of the density on a bond between two like atoms of a non-metal or metalloid to those atoms.", "Electrons between the atoms, as in an electride, count as an atom's unless the density has a maximum there.", "The values leave out spin–orbit coupling.", "The remaining notes are on the crystal's structure and ground state.", "r²SCAN can give a metal moments that are too large, or that the real one lacks, and can choose the wrong order."], "caution": "The crystal's structure or ground state is in some doubt; see the notes after the results.", "values": {"mean_charges_e": {"Ti": 1.36, "Mn": 0.24, "Pt": -1.72, "Ga": 0.11}, "mean_basin_volumes_Å3": {"Ti": 9.9, "Mn": 12.9, "Pt": 22.3, "Ga": 13.7}}, "structure": {"cell": {"a": 6.173}, "sites": [["Ti", "4a", 0, 0, 0], ["Mn", "4c", 0.25, 0.25, 0.25], ["Pt", "4d", 0.75, 0.75, 0.75], ["Ga", "4b", 0.5, 0.5, 0.5]], "relaxed_in": "r²SCAN", "starting_structure": "a calculated one from the Open Quantum Materials Database"}, "ground_state": {"method": "r²SCAN", "program": "our DFT code", "energy_above_hull_meV_per_atom": 120, "magnetic_order": "antiferromagnetic"}, "notes_on_the_results": {"notes": ["The remaining notes are on the crystal's structure and ground state.", "In its magnetic order, a distortion strains the crystal by up to 2.7%, which is averaged out in the structure that is given."]}, "run_times": {"this_property": ["Our DFT code, r²SCAN single point with Bader charges (8 atoms, 720 k-points, spin-polarised): 2.1 min on 4 vCPUs (AMD EPYC)."]}}